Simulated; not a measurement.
{"formula": "BiAlTe3", "space_group": "P2_1/m", "property": "orbital make-up of the electronic states", "method": {"name": "r²SCAN+rVV10, with Löwdin's projections of the states", "program": "our DFT code", "known_error": "In our tests on 61 crystals, our DFT code and VASP agreed within 0.05 eV on a centre and 1 point on a share nine times in ten, but another choice of orbitals often changes a share by 10 to 60% of itself, and typically moves a centre by 0.1 eV, or by 0.3 for an early metal's d and 0.7 for a metal's p."}, "notes": ["Our DFT code projects the states on free atoms' orbitals, made orthogonal by Löwdin's method, and our own script averages over energy, so counts and shares are approximate.", "A shell's centre is the mean energy of the middle 80% of its filled states, over all its element's atoms, and its marks are the means around their 10% and 90% points. Its count includes its share of the bonds, so a formally empty shell has one too.", "Energies are from the valence-band top, and states are counted down to −17 eV. A shell may have gaps between its marks, so its centre is a mean and needn't be a level. Weight in a distant band can pull a mark far out, and the centre too.", "The shares of the highest filled and the lowest empty state are means over any states that are degenerate with them. Those within 0.3 eV can differ, since a flatter band nearby can outweigh that state.", "The rest of the states lies in shells that aren't named, such as most elements' outer s, or in no orbital, as between the atoms.", "These states are calculated without spin–orbit coupling, which would split Bi 6p and Te 5p, and could mix or swap the make-up of the band edges.", "The remaining notes are on the crystal's structure and ground state.", "The ground state's two gaps alone don't show whether spin–orbit coupling has inverted the bands.", "Without spin–orbit coupling, the gap in r²SCAN+rVV10 of a compound of Pb, Bi or Po can be far wider than the real one, as it is in PbTe and Bi₂Te₃.", "With spin–orbit coupling a gap in r²SCAN+rVV10 is usually too narrow, unless the bands are inverted, so it needn't be nearer the real one than the gap without."], "values": {"filled_shells": {"Bi 6s": {"electrons_per_atom": 2.0, "centre_eV": -10.9, "lower_mark_eV": -12.9, "upper_mark_eV": -4.9}, "Bi 6p": {"electrons_per_atom": 2.6, "centre_eV": null, "lower_mark_eV": null, "upper_mark_eV": -1.8}, "Al 3p": {"electrons_per_atom": 1.8, "centre_eV": null, "lower_mark_eV": null, "upper_mark_eV": -2.0}, "Te 5s": {"electrons_per_atom": 1.8, "centre_eV": -11.01, "lower_mark_eV": -12.5, "upper_mark_eV": -6.9}, "Te 5p": {"electrons_per_atom": 4.4, "centre_eV": -2.48, "lower_mark_eV": -5.0, "upper_mark_eV": -0.8}}, "shares_within_0.3_eV_of_the_valence_band_top_percent": {"Te 5p": 94, "Al 3p": 2, "Bi 6s": 1, "Bi 6p": 1, "the rest": 2}, "shares_within_0.3_eV_of_the_conduction_band_bottom_percent": {"Bi 6p": 58, "Te 5p": 21, "Te 5s": 9, "Al 3p": 3, "the rest": 8}, "shares_of_the_highest_filled_state_percent": {"Te 5p": 97, "Al 3p": 1, "Bi 6p": 1, "the rest": 1}, "shares_of_the_lowest_empty_state_percent": {"Bi 6p": 60, "Te 5p": 16, "Te 5s": 10, "Al 3p": 4, "the rest": 10}}, "structure": {"cell": {"a": 8.189, "b": 4.144, "c": 10.801, "beta": 91.36}, "sites": [["Bi", "2e", 0.2114, 0.25, 0.0672], ["Al", "2e", 0.4517, 0.25, 0.6162], ["Te", "2e", 0.0098, 0.25, 0.8193], ["Te", "2e", 0.5026, 0.25, 0.8487], ["Te", "2e", 0.7193, 0.25, 0.4773]], "relaxed_in": "r²SCAN+rVV10", "starting_structure": "a calculated one from the Alexandria database"}, "ground_state": {"method": "r²SCAN+rVV10", "program": "our DFT code", "energy_above_hull_meV_per_atom": 99, "magnetic_order": "none"}, "notes_on_the_results": {"notes": ["Part of Bi 6p lies far down, among the s bands, which pull its lower mark down to −8.8 eV, and can pull its centre too, which comes out at −3.58 eV, so neither is given as a value.", "Part of Al 3p lies far down, among the s bands, which pull its lower mark down to −11.8 eV, and can pull its centre too, which comes out at −5.39 eV, so neither is given as a value."]}, "run_times": {"this_property": ["Our DFT code, r²SCAN+rVV10 single point with density of states (10 atoms, 84 k-points, 588-point k-mesh for the density of states): 34 s on 16 vCPUs (AMD EPYC)."]}}